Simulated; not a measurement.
{"formula": "TiW", "space_group": "I4/mmm", "property": "plasma frequency and Fermi velocity", "method": {"name": "r²SCAN", "program": "The DFT code and BoltzTraP2 26.3.1", "known_error": "In our tests on 28 metals, its plasma frequencies missed the measured ones by 13% in the median and were mostly too high, most of all in the magnets Fe and FeSn, at 1.7 and 2.6 times the measured."}, "notes": ["BoltzTraP2 interpolated the bands from 387 irreducible k-points. The sums over the Fermi surface are at 300 K, without spin–orbit coupling. The plasma frequency is Drude's, unscreened. All electrons are taken to have one mean free path λ, which isn't calculated. Correlations that make electrons heavier are left out."], "values": {"plasma_frequency_eV": 4.85, "rms_fermi_velocity_1e5_m_per_s": 3.32, "resistivity_times_mean_free_path_1e-16_ohm_m2": 7.38, "lowest_plasma_frequency_eV": 3.69, "highest_plasma_frequency_eV": 5.34, "resistivity_times_mean_free_path_along_best_axis_1e-16_ohm_m2": 6.17, "resistivity_times_mean_free_path_along_worst_axis_1e-16_ohm_m2": 12.2}, "structure": {"cell": {"a": 4.493, "c": 12.791}, "sites": [["Ti", "4d", 0, 0.5, 0.25], ["Ti", "4e", 0, 0, 0.1173], ["W", "4c", 0, 0.5, 0], ["W", "4e", 0, 0, 0.3785]], "relaxed_in": "r²SCAN", "starting_structure": "a calculated one from the Open Quantum Materials Database"}, "ground_state": {"method": "r²SCAN", "program": "dft", "energy_above_hull_meV_per_atom": 75, "magnetic_order": "none"}, "notes_on_the_results": {"notes": ["The plasma frequency is 5.34 eV in the ab plane and 3.69 along c, with a root mean square of 4.85. On their own k-mesh, these sums have 1.31 states per eV and atom at the Fermi level.", "The resistivity times λ is 6.17 × 10⁻¹⁶ Ω m² in the ab plane and 12.2 along c, with a harmonic mean of 7.38.", "The remaining notes are on the crystal's structure and ground state.", "Another structure of this formula, one from OQMD in space group Cmmm, lies 30 meV per atom below the crystal."]}, "run_times": {"this_property": ["r²SCAN single point with band energies, 2 runs (8 atoms, 400 k-points): 15 s (bands at 65 k-points) and 22 s (bands at 161 k-points) on 4 vCPUs (AMD EPYC).", "r²SCAN single point with band energies, 3 runs (8 atoms, 400 k-points): from 10 s to 13 s (both of those: bands at 320 k-points) on 16 vCPUs (AMD EPYC), summing to 35 s.", "BoltzTraP2, band interpolation and Boltzmann transport, 3 runs (8 atoms): from 6 s (9 bands, 161 irreducible k-points) to 7 s (10 bands, 387 irreducible k-points) on 4 vCPUs (AMD EPYC), summing to 20 s.", "Together these used 13 vCPU-minutes."]}}